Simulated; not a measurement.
{"formula": "GeAsSe", "space_group": "Pnna", "property": "a dopant's or impurity's charge states, levels and formation energy", "of": {"defect": "Bi on Se's site"}, "series": ["Guests on Se's site in GeAsSe (Pnna)", "Bi on Se's site in different crystals"], "results": {"r²SCAN+rVV10": {"method": {"name": "r²SCAN+rVV10 supercell at one k-point, searched from several starting structures in PBEsol, corrected for its size, and set against HSE06's band edges, with the energies of the states that are stable or nearly so from a larger supercell of 96 atoms", "program": "VASP 6.6.1 for the supercells and the alignment of the band edges, and our DFT code for the host's permittivities, gap in HSE06 and competing phases, with our own scripts for the search, the relaxations and the size correction", "known_error": "As it's run here, 23 levels of single acceptors were 0.20 eV from measured ones on average, or 48% of their mean depth, and mostly too deep. It gave no value for 1 more, which may be the harder ones. The tests of the method as it's run here weren't blind: the calculation, and our rules for which values count, were refined after results on those cases had been seen, though nothing was fitted to them. With earlier builds and no larger supercell, a blind test missed our pass mark on 15 acceptors, whose depths were 0.20 eV from measured ones on average (75% of the mean depth), and mostly too large. Formation energies were checked only for 8 interstitial 3d metals in Si, and were 0.43 eV (16%) from measured ones on average, and mostly too low.", "formation_energies": "They are VASP's, all lowered by 0.02 eV, which is our DFT code's difference from it on single points at a charge of 0, each with its own elements. That is because VASP's PAW files here are lighter."}, "values": {"host_band_gap_in_HSE06_eV": 2.27, "stable_charges": [1, 0, -1], "transition_levels": [{"charges": "+1/0", "above_valence_band_eV": 0.71, "below_conduction_band_eV": 1.56}, {"charges": "0/-1", "above_valence_band_eV": 1.47, "below_conduction_band_eV": 0.8}], "formation_energy_with_fermi_level_at_valence_band_top_eV": {"+4": 1.31, "+3": 0.84, "+2": 0.95, "+1": 0.71, "0": 1.42, "-1": 2.88}, "formation_energy_with_fermi_level_in_mid_gap_eV": 1.42, "growth_for_these_energies": {"favours_the_defect": "most", "chemical_potentials_from_elements_at_0_K_eV": {"Bi": -0.35, "Se": -0.5}, "in_equilibrium_with": ["solid GeAs from the Materials Project", "solid Bi₂Se₃ from the Materials Project"]}, "unpaired_electrons": {"+1": 0, "0": 1, "-1": 0}}, "bader_charges": {"method": "Bader's partition of r²SCAN+rVV10's density in our DFT code, on VASP's structures and spins, in units of e. They are usually much smaller than formal charges.", "by_the_cell's_charge": {"+1": {"guest": 0.57, "atom_that_it_replaces": -0.55, "nearest_neighbours": [{"element": "Ge", "count": 2, "mean_charge": 0.4, "in_the_perfect_crystal": 0.71}, {"element": "As", "count": 1, "mean_charge": -0.31, "in_the_perfect_crystal": -0.15}, {"element": "Se", "count": 1, "mean_charge": -0.59, "in_the_perfect_crystal": -0.55}]}, "0": {"guest": 0.35, "atom_that_it_replaces": -0.55, "nearest_neighbours": [{"element": "Ge", "count": 2, "mean_charge": 0.4, "in_the_perfect_crystal": 0.71}, {"element": "As", "count": 1, "mean_charge": -0.22, "in_the_perfect_crystal": -0.15}]}, "−1": {"guest": 0.12, "atom_that_it_replaces": -0.55, "nearest_neighbours": [{"element": "Ge", "count": 2, "mean_charge": 0.39, "in_the_perfect_crystal": 0.71}]}}}, "second_code": {"method": "Our DFT code repeated the stable states in r²SCAN+rVV10 as single points on VASP's structures and spins, with its own PAW files and its own energies of the elements. It then searched each for a lower electronic state, with the spin free and the atoms held. The structures, the band edges, any change in a larger supercell and any hydrogen-like estimate are taken from the first calculation, so those aren't checked.", "levels_above_valence_band": {"(+1/0)": {"VASP_eV": 0.71, "dft_eV": 0.71, "difference_as_percent_of_the_gap": 0.0}, "(0/−1)": {"VASP_eV": 1.47, "dft_eV": 1.48, "difference_as_percent_of_the_gap": 0.4}}, "formation_energy_from_the_elements_in_mid_gap": {"VASP_eV": 1.59, "dft_eV": 1.57, "difference_as_percent": -1.1}, "search_by_charge": {"+1": "It found no state more than 0.05 eV lower.", "0": "It found no state more than 0.05 eV lower.", "−1": "It found no state more than 0.05 eV lower."}}, "g0w0": {"method": "Our DFT code ran G₀W₀ from r²SCAN, without spin–orbit coupling, on the host's own cell, with a k-mesh of 3×2×2, and on the defect's closed shells, with the supercell's 48 sites and one k-point. A closed shell's quasiparticle gives the level with the atoms held, and our own code corrects that for the cell's size, taking its charge as a point. VASP's energy of the relaxation that follows is added where an electron leaves, and subtracted where one arrives. A level that takes several electrons at once is the mean of its steps. These levels weren't converged in the cell's size or checked against measurements, and a d or f level can depend strongly on the functional from which G₀W₀ starts.", "host's_gap_eV": 2.42, "levels": {"(+1/0)": {"r²SCAN+rVV10's_level_as_percent_of_HSE06's_gap": 31, "G₀W₀'s_level_above_its_valence_band_eV": 0.8, "as_percent_of_its_gap": 33, "steps": [{"from_charge": 1, "to_charge": 0, "G₀W₀'s_level_with_the_atoms_held_eV": 1.43, "r²SCAN+rVV10's_relaxation_energy_eV": 0.54, "change_in_a_larger_supercell_eV": -0.09}]}, "(0/−1)": {"r²SCAN+rVV10's_level_as_percent_of_HSE06's_gap": 65, "G₀W₀'s_level_above_its_valence_band_eV": 1.57, "as_percent_of_its_gap": 65, "steps": [{"from_charge": -1, "to_charge": 0, "G₀W₀'s_level_with_the_atoms_held_eV": 1.4, "r²SCAN+rVV10's_relaxation_energy_eV": 0.13, "change_in_a_larger_supercell_eV": 0.05}]}}}}, "HSE06": {"method": {"name": "HSE06 supercell at one k-point, with the atoms relaxed from where r²SCAN+rVV10 left them after a search in PBEsol, and corrected for its size, with r²SCAN+rVV10's changes of energy in a larger supercell of 96 atoms", "program": "Our DFT code, after the semilocal runs in VASP 6.6.1, with our own scripts for the search, the relaxations and the size correction", "known_error": "As it's run here, 22 levels of single acceptors were 0.12 eV from measured ones on average, or 29% of their mean depth. It gave no value for 2 more, which may be the harder ones. The tests of the method as it's run here weren't blind: the calculation, and our rules for which values count, were refined after results on those cases had been seen, though nothing was fitted to them."}, "values": {"host_band_gap_eV": 2.29, "stable_charges": [1, 0, -1], "transition_levels": [{"charges": "+1/0", "above_valence_band_eV": 0.81, "below_conduction_band_eV": 1.48}, {"charges": "0/-1", "above_valence_band_eV": 1.53, "below_conduction_band_eV": 0.76}], "capture_of_a_carrier": {"charge_before": -1, "captures": "hole", "zero_phonon_line_eV": 1.53, "relaxation_energy_eV": 0.15, "mean_phonon_energy_meV": 23, "huang_rhys_factor": 6.3, "classical_barrier_to_nonradiative_capture_eV": 3.22, "emission_peak_if_radiative_eV": 1.38, "emission_width_at_300_K_eV": 0.21}}}, "DD-RSH-CAM": {"method": {"name": "DD-RSH-CAM supercell at one k-point, with the atoms relaxed from where r²SCAN+rVV10 left them after a search in PBEsol, and corrected for its size, with r²SCAN+rVV10's changes of energy in a larger supercell of 96 atoms", "program": "Our DFT code, after the semilocal runs in VASP 6.6.1, with our own scripts for the search, the relaxations and the size correction", "known_error": "As it's run here, 20 levels of single acceptors were 0.53 eV from measured ones on average, or 122% of their mean depth, and mostly too deep. We count that as a miss. It gave no value for 4 more, which may be the harder ones. The tests of the method as it's run here weren't blind: the calculation, and our rules for which values count, were refined after results on those cases had been seen, though nothing was fitted to them."}, "values": {"host_band_gap_eV": 2.46, "stable_charges": [3, 1, 0, -1], "further_charges_may_be_stable": true, "transition_levels": [{"charges": "+3/+1", "above_valence_band_eV": 0.0, "below_conduction_band_eV": 2.46}, {"charges": "+1/0", "above_valence_band_eV": 0.89, "below_conduction_band_eV": 1.57}, {"charges": "0/-1", "above_valence_band_eV": 1.57, "below_conduction_band_eV": 0.89}], "capture_of_a_carrier": {"charge_before": -1, "captures": "hole", "zero_phonon_line_eV": 1.57, "relaxation_energy_eV": 0.15, "mean_phonon_energy_meV": 23, "huang_rhys_factor": 6.3, "classical_barrier_to_nonradiative_capture_eV": 3.5, "emission_peak_if_radiative_eV": 1.43, "emission_width_at_300_K_eV": 0.21}}}}, "formation_energy_from_the_elements_in_mid_gap": {"about": "The guest comes from its element at 0 K, and any atom that it replaces returns to its own, so no compound limits their chemical potentials. The Fermi level is in the middle of HSE06's gap, and each method has its own lowest charge there. The elements have r²SCAN's structures and magnetic orders in each method, but for weak moments and moves worth under 0.05 eV, and any change that r²SCAN found in a larger supercell is added in each. Unless it's noted otherwise, the r²SCAN and rev-vdW-DF2 values are VASP's, shifted by our DFT code's difference from it on single points in r²SCAN. The HSE06 value comes from the same code and supercells as its levels, with no dispersion forces. The rev-vdW-DF2 value comes from single points in VASP on r²SCAN's structures and spins, at each charge within 0.5 eV of the lowest in r²SCAN. HSE06's and rev-vdW-DF2's formation energies haven't been checked against measurements.", "r²SCAN+rVV10": {"program": "VASP, shifted towards our DFT code", "charge": 0, "energy_eV": 1.57}, "HSE06": {"program": "our DFT code", "charge": 0, "energy_eV": 1.66, "by_charge_with_fermi_level_at_valence_band_top_eV": {"+1": 0.86, "0": 1.66, "−1": 3.19}}, "rev-vdW-DF2": {"program": "VASP, shifted towards our DFT code", "charge": 0, "energy_eV": 1.41}, "agreement": {"on_the_sign": "they agree", "spread_eV": 0.25, "spread_as_percent_of_the_mean_size": 16}}, "explaining_quantities": {"about": "These are for the first supercell, and the charges that came out stable, except those whose energy is only an estimate. Each functional relaxes from the last one's structure, and stops once it's predicted to gain under 8 meV more (16 in r²SCAN, after its first step), so distances may be a few hundredths of an Å off its own minimum, or still the last one's. One k-point can split bonds that should be equal, by as much as 6% for a soft centre in a narrow gap, and so a splitting of that size doesn't show a real distortion. A guest's move off its site may be false too. Orbitals are Kohn–Sham ones at the supercell's one k-point, which misses the band edges, and count from that functional's own valence-band top with no correction for the cell's charge, so they aren't transition levels. The nearest atoms needn't all be bonded.", "host_band_edges_on_r²SCAN+rVV10's_structure_with_the_mean_potentials_aligned": {"r²SCAN+rVV10": {"valence_band_top_eV": 0.0, "conduction_band_bottom_eV": 1.8}, "HSE06": {"valence_band_top_eV": -0.23, "conduction_band_bottom_eV": 2.04}}, "host_static_permittivity_in_r²SCAN_principal_values": [7.4, 12.0, 12.9], "r²SCAN+rVV10": {"moments_and_shares": "within VASP's atomic spheres", "nearest_atoms_of_the_replaced_atom_Å": {"Ge": [2.36, 2.39]}, "by_charge": {"+1": {"nearest_atoms_Å": {"Ge": [2.76, 2.79], "As": [2.87], "Se": [3.29]}, "guest_off_its_site_Å": 0.72, "largest_move_of_a_host_atom_Å": 0.72, "the_cell's_moment_μB": 0, "highest_filled_orbital": {"eV": 0.01, "percent_on_the_guest": 13}, "lowest_empty_orbital": {"eV": 1.14, "percent_on_the_guest": 37}}, "0": {"nearest_atoms_Å": {"Ge": [2.7, 2.72], "As": [3.29]}, "guest_off_its_site_Å": 0.48, "largest_move_of_a_host_atom_Å": 0.22, "the_cell's_moment_μB": 1, "moment_on_the_guest_μB": 0.42, "highest_filled_orbital": {"eV": 0.48, "percent_on_the_guest": 46}, "lowest_empty_orbital": {"eV": 1.2, "percent_on_the_guest": 48}}, "-1": {"nearest_atoms_Å": {"Ge": [2.65, 2.67]}, "guest_off_its_site_Å": 0.43, "largest_move_of_a_host_atom_Å": 0.16, "the_cell's_moment_μB": 0, "highest_filled_orbital": {"eV": 1.0, "percent_on_the_guest": 49}, "lowest_empty_orbital": {"eV": 1.96, "percent_on_the_guest": 1}}}}, "HSE06": {"moments_and_shares": "Hirshfeld's and Voronoi's, in our DFT code", "nearest_atoms_of_the_replaced_atom_Å": {"Ge": [2.36, 2.38]}, "by_charge": {"+1": {"nearest_atoms_Å": {"Ge": [2.75, 2.77], "As": [2.87], "Se": [3.3]}, "guest_off_its_site_Å": 0.73, "largest_move_of_a_host_atom_Å": 0.74, "the_cell's_moment_μB": 0, "highest_filled_orbital": {"eV": -0.01, "percent_on_the_guest": 9}, "lowest_empty_orbital": {"eV": 1.63, "percent_on_the_guest": 28}}, "0": {"nearest_atoms_Å": {"Ge": [2.68, 2.69], "As": [3.3]}, "guest_off_its_site_Å": 0.46, "largest_move_of_a_host_atom_Å": 0.22, "the_cell's_moment_μB": 1, "moment_on_the_guest_μB": 0.52, "highest_filled_orbital": {"eV": 0.57, "percent_on_the_guest": 38}, "lowest_empty_orbital": {"eV": 1.62, "percent_on_the_guest": 39}}, "-1": {"nearest_atoms_Å": {"Ge": [2.64, 2.65]}, "guest_off_its_site_Å": 0.42, "largest_move_of_a_host_atom_Å": 0.15, "the_cell's_moment_μB": 0, "highest_filled_orbital": {"eV": 1.12, "percent_on_the_guest": 39}, "lowest_empty_orbital": {"eV": 2.47, "percent_on_the_guest": 1}}}}, "DD-RSH-CAM": {"moments_and_shares": "Hirshfeld's and Voronoi's, in our DFT code", "nearest_atoms_of_the_replaced_atom_Å": {"Ge": [2.36, 2.38]}, "by_charge": {"+3": {"nearest_atoms_Å": {"Se": [2.8, 2.89, 3.21], "Ge": [2.89], "As": [3.46]}, "guest_off_its_site_Å": 1.33, "largest_move_of_a_host_atom_Å": 0.93, "the_cell's_moment_μB": 0, "highest_filled_orbital": {"eV": 0.15, "percent_on_the_guest": 7}, "lowest_empty_orbital": {"eV": 1.9, "percent_on_the_guest": 31}}, "+1": {"nearest_atoms_Å": {"Ge": [2.76, 2.78], "As": [2.88], "Se": [3.3]}, "guest_off_its_site_Å": 0.73, "largest_move_of_a_host_atom_Å": 0.74, "the_cell's_moment_μB": 0, "highest_filled_orbital": {"eV": -0.01, "percent_on_the_guest": 10}, "lowest_empty_orbital": {"eV": 1.78, "percent_on_the_guest": 27}}, "0": {"nearest_atoms_Å": {"Ge": [2.69, 2.7], "As": [3.3]}, "guest_off_its_site_Å": 0.47, "largest_move_of_a_host_atom_Å": 0.22, "the_cell's_moment_μB": 1, "moment_on_the_guest_μB": 0.51, "highest_filled_orbital": {"eV": 0.58, "percent_on_the_guest": 38}, "lowest_empty_orbital": {"eV": 1.74, "percent_on_the_guest": 38}}, "-1": {"nearest_atoms_Å": {"Ge": [2.65, 2.66]}, "guest_off_its_site_Å": 0.42, "largest_move_of_a_host_atom_Å": 0.15, "the_cell's_moment_μB": 0, "highest_filled_orbital": {"eV": 1.11, "percent_on_the_guest": 38}, "lowest_empty_orbital": {"eV": 2.62, "percent_on_the_guest": 1}}}}}, "structure": {"host": {"relaxed_in": "r²SCAN+rVV10", "relaxed_by": "our DFT code", "cell": {"a": 5.086, "b": 10.189, "c": 11.909}, "sites": [["Ge", "4c", 0.25, 0, 0.2344], ["Ge", "4d", 0.7054, 0.25, 0.25], ["As", "8e", 0.0785, 0.5855, 0.8689], ["Se", "8e", 0.0714, 0.6565, 0.3899]], "starting_structure": "a measured one from the Crystallography Open Database"}, "defect_in_r²SCAN+rVV10": {"supercell_vectors_Å": [[10.172, 0.0, 0.0], [0.0, 10.189, 0.0], [0.0, 0.0, 11.909]], "the_16_nearest_atoms_from_the_guest_by_charge_Å": {"+1": [["Ge", 0.51, -2.02, -1.81], ["Ge", -1.93, 0.54, -1.94], ["As", 1.8, 1.9, -1.18], ["Se", 2.19, -0.27, 2.44], ["As", -0.4, 2.27, 2.59], ["Se", -3.09, -0.44, 2.21], ["As", -3.13, 2.16, -0.54], ["Se", 1.35, -3.69, -0.35], ["Ge", 0.1, 3.16, -2.47], ["Ge", 3.23, 0.31, -2.38], ["As", -1.31, 3.88, -0.56], ["Ge", 0.67, 0.61, 4.07], ["Se", -0.84, 1.53, -3.84], ["Se", -1.18, -3.51, 2.22], ["Se", 4.39, -0.43, -0.43], ["As", 2.15, -1.47, -3.62]], "0": [["Ge", 0.75, -1.79, -1.87], ["Ge", -1.65, 0.74, -2.03], ["As", 2.25, 2.27, -0.76], ["Se", 2.45, -0.08, 2.35], ["As", -0.15, 2.51, 2.52], ["Se", -2.82, -0.18, 2.21], ["As", -2.83, 2.41, -0.68], ["Se", 1.64, -3.45, -0.43], ["Ge", 0.63, 3.27, -2.32], ["Se", -0.9, -3.31, 2.2], ["Se", -0.31, 1.69, -3.78], ["Ge", 0.93, 0.83, 3.97], ["Ge", 3.47, 0.69, -2.2], ["As", -1.02, 4.11, -0.66], ["As", 2.43, -1.06, -3.56], ["As", -0.93, -2.69, -3.45]], "-1": [["Ge", 0.82, -1.74, -1.82], ["Ge", -1.53, 0.74, -2.06], ["As", 2.36, 2.3, -0.62], ["Se", 2.48, -0.13, 2.31], ["Se", -2.72, -0.16, 2.22], ["As", -0.1, 2.5, 2.52], ["As", -2.73, 2.41, -0.74], ["Se", 1.73, -3.42, -0.41], ["Ge", 0.75, 3.24, -2.24], ["Se", -0.85, -3.35, 2.25], ["Ge", 1.0, 0.82, 3.94], ["Ge", 3.53, 0.73, -2.1], ["Se", -0.18, 1.73, -3.79], ["As", -0.95, 4.13, -0.66], ["As", 2.51, -1.0, -3.51], ["As", -0.82, -2.67, -3.47]]}}}, "notes": {"on all the methods": ["Charges from +5 to −1 were calculated, in a supercell of 48 atoms whose images lie 10.2 Å apart. There, at one mean-value k-point, away from Γ, VASP relaxed 113 defect structures with PBEsol, and then, with r²SCAN+rVV10, the best at each charge that the defect held. A relaxation stops, often at its first step in the second functional, once it is predicted to gain under 4 meV more in the first or 8 meV in the second (16 after its first step), and that gain is counted. One that runs out of steps may have up to 50 meV left. The size correction (after Kumagai and Oba) uses a static permittivity of 7.4 to 12.9 by axis. Of the structures in PBEsol, 64 began from random distortions, at charges of +4, +3, +2, +1, 0 and −1, and seven of these came to no usable end. Where PBEsol left other forms near the best there, the lowest few were relaxed in r²SCAN+rVV10 too. Last, eight in PBEsol began from the best structure of a nearby charge. That stage, with its finds carried to nearby charges, lowered the first supercell's own state by 0.10 eV at +2. Since the first supercell's size can decide between close structures, five more of them, at charges of +3, 0 and −1, were relaxed in r²SCAN+rVV10 in a larger one too. No clearly lower state came of that.", "Only the nearest neighbours are listed, so longer bonds may be left out.", "Every value leaves out spin–orbit coupling, which in r²SCAN+rVV10 narrows the host's gap by 0.02 eV (1%).", "The host was relaxed with its symmetry kept. On a coarser k-mesh that both codes took, VASP's gap with the supercell's PAW files differs from our DFT code's in HSE06 by −0.019 eV (−0.8%), and in DD-RSH-CAM by −0.036 eV (−1.5%).", "DD-RSH-CAM's share of exact exchange comes from the electronic permittivity in r²SCAN, and wasn't made self-consistent. Fitted to the screening in the random-phase approximation on r²SCAN's bands, its inverse range is 1.19 Å⁻¹.", "The search can still miss a lower structure. In 91 settled defects of a random sample, twelve further random starting structures at each charge that they held lowered the least energy at some Fermi level by over 0.1 eV in 11, in r²SCAN's first supercell. The median of those falls was 0.4 eV (17% of the gap), and the largest 1.9 eV. Counting unstable charges too, 27 of 424 states fell by over 0.1 eV. This record's values include no such further random structures.", "At a charge of +2, the stage with random starts replaced the search's earlier state, for a gain of under 0.5 eV. That earlier state didn't go on to any larger supercell or hybrid, where it could be the lower. ", "To scale any error here, 0.1 eV is 4.4% of this crystal's gap in HSE06. The tests and other runs of ours that the methods' notes cite mostly used earlier builds of the programs."], "on r²SCAN+rVV10": ["Aligned by the mean electrostatic potential, HSE06's valence-band top lies 0.23 eV below r²SCAN+rVV10's, and its conduction-band bottom 0.24 eV above r²SCAN+rVV10's, whose gap is 1.80 eV with the supercell's settings. Unless it is said below, a deep level stays put while those edges move, so its depth changes by that edge's shift.", "With r²SCAN+rVV10, VASP also relaxed the states that are stable or nearly so in a larger supercell, of 96 atoms whose images lie 14.4 Å apart, and corrected them likewise. That changed their energies by +0.49 eV at +3, +0.19 eV at +2, +0.13 eV at +1, +0.04 eV at 0 and +0.09 eV at −1. The results include those changes, while the structures and the relaxation that follows a capture are the first cell's. Any other charge takes the change of the nearest one that was repeated. Counting from the valence-band top, the first cell alone gave (+3/+1) at 0.11 eV; (+1/0) at 0.79 eV; (0/−1) at 1.42 eV.", "At a charge of −1, it has 2 Ge at 2.66 Å, where Se had 2 Ge at 2.37 Å, and lies 0.4 Å off the site. At a charge of 0, with one unpaired electron and 61% of the atoms' spin on one Bi, it has 2 Ge at 2.71 Å and 1 As at 3.29 Å, where Se had 2 Ge at 2.37 Å, and lies 0.5 Å off the site. At a charge of +1, it has 2 Ge at 2.76 to 2.79 Å, 1 As at 2.87 Å and 1 Se at 3.29 Å, where Se had 2 Ge at 2.37 Å, and lies 0.7 Å off the site, and one As atom has moved 0.7 Å off its site.", "At a charge of +3 it or the atoms near it can rearrange, but the best such structure that was found misses being stable by 0.13 eV where it comes nearest: it has 3 Se at 2.83 to 3.20 Å, 1 Ge at 2.88 Å and 1 As at 3.43 Å, where Se had 2 Ge at 2.37 Å (of which 1 Ge is now 4.40 Å away), and lies 1.3 Å off the site, and one Ge atom has moved 0.9 Å away from the defect's site.", "Of that relaxation, 0.03 eV is the correction for the cell's size, mostly for the ions' polarisation beyond it. The motion and its forces are only those within the cell. By the forces that set off that motion, the phonons' mean energy is 23 meV, and so the Huang–Rhys factor is 5.5. That makes the band 0.13 eV wide at half its height in the cold, and 0.20 eV at 300 K. The two states' parabolas cross 3.5 eV up, which is the classical barrier to capture without light. Any error in HSE06's gap passes into these energies. Stiff modes rule the phonons' mean energy, so the Huang–Rhys factor is a lower bound. In our tests of an earlier version of this method in GaN, emission peaks were 0.15 to 0.9 eV too low, or 4 to 26% of its gap.", "At a charge of +5 at least one starting structure didn't settle, or moved atoms too far out for this cell, and is left out. Spin–orbit coupling is left out, and could move a level in the 6p shell of Bi by half an eV or more, though hardly one in its 6s shell.", "With the Fermi level at the valence-band top, the formation energy is 2.06 eV at a charge of +5. By these runs that charge is never stable, and in a larger cell the defect may not keep it.", "The supercell's shape and volume were held, and the strain around this Bi reaches its images, so the formation energies may be too high or too low.", "At a charge of +4 and +2, where it isn't stable, the last carriers may be the band's own, which only so small a cell holds near the defect. The size correction reaches 2.0 eV in the first supercell, so the energy at a charge of +4 is less sure.", "The chemical potentials rest on energies at 0 K in r²SCAN+rVV10, by our DFT code, of the elements, the host and any competing phases, each relaxed within its symmetry and searched for lower magnetic states in small cells. Those phases were picked from lists of known and predicted crystals by earlier calculations and learned potentials' estimates, so one may have been missed. Unmeasured cells that seem to be only the host with a little of the guest weren't counted."], "on HSE06": ["Our DFT code then relaxed the perfect cell and seven of the defect's structures in HSE06, on the same lattice but without dispersion forces. The perfect cell's atoms moved by up to 0.03 Å, which gained 0.04 eV, and the defect's structures were given the same moves beforehand. The valence-band top and the gap of 2.29 eV are HSE06's by our DFT code for the crystal's own cell, whose atoms were relaxed likewise, but on a k-mesh and with its symmetry kept. That widened the gap by 0.02 eV.", "At each structure's end our DFT code searched for a lower electronic state, with the net spin free. The atoms were held in that search, so it can miss a state that is lower only once they have moved. For the states that count it found none more than 0.03 eV lower.", "With r²SCAN+rVV10, VASP also relaxed the states that are stable or nearly so in a larger supercell, of 96 atoms whose images lie 14.4 Å apart, and corrected them likewise. That changed their energies by +0.49 eV at +3, +0.19 eV at +2, +0.13 eV at +1, +0.04 eV at 0 and +0.09 eV at −1. HSE06 wasn't run in that cell, and its energies at those charges are given the same changes. Any other charge takes the change of the nearest one that was repeated.", "As the Fermi level rises through the gap, the defect's charge goes from +1 to 0, then −1. (+1/0) lies 0.81 eV above the valence-band top and 1.48 eV below the conduction-band bottom. (0/−1) lies 1.53 eV above the valence-band top and 0.76 eV below the conduction-band bottom.", "At a charge of −1, it has 2 Ge at 2.65 Å, where Se had 2 Ge at 2.36 Å, and lies 0.4 Å off the site. At a charge of 0, with one unpaired electron and 52% of the atoms' spin on one Bi, it has 2 Ge at 2.69 Å, where Se had 2 Ge at 2.36 Å, and lies 0.5 Å off the site. At a charge of +1, it has 2 Ge at 2.76 Å, 1 As at 2.87 Å and 1 Se at 3.30 Å, where Se had 2 Ge at 2.36 Å, and lies 0.7 Å off the site, and one As atom has moved 0.7 Å off its site.", "At a charge of +3 it can rearrange, but the best such structure that was found misses being stable by 0.13 eV where it comes nearest: it has 3 Se at 2.79 to 3.21 Å and 1 Ge at 2.87 Å, where Se had 2 Ge at 2.36 Å (of which 1 Ge is now 4.44 Å away), and lies 1.3 Å off the site, and one Ge atom has moved 0.9 Å away from the defect's site.", "The defect's own relaxation in HSE06 gained 0.05 eV at +5, 0.03 eV at +4, 0.03 eV at +3, 0.05 eV at +2, 0.03 eV at +1, 0.03 eV at 0 and 0.02 eV at −1.", "At a charge of −1 the defect can capture a hole from the valence-band top, which frees 1.53 eV. The atoms then move, by 3.5 amu^½ Å in mass-weighted distance, and give 0.15 eV to phonons, so the emission peaks at 1.38 eV. Of that relaxation, 0.04 eV is the correction for the cell's size, mostly for the ions' polarisation beyond it. The motion and its forces are only those within the cell. By the forces that set off that motion, the phonons' mean energy is 23 meV, and so the Huang–Rhys factor is 6.3. That makes the band 0.14 eV wide at half its height in the cold, and 0.21 eV at 300 K. The two states' parabolas cross 3.2 eV up, which is the classical barrier to capture without light. Any error in HSE06's gap passes into these energies. Stiff modes rule the phonons' mean energy, so the Huang–Rhys factor is a lower bound. This hybrid's light, as it's calculated here, wasn't checked against measurement.", "At a charge of +5 at least one starting structure didn't settle, or moved atoms too far out for this cell, and is left out. Spin–orbit coupling is left out, and could move a level in the 6p shell of Bi by half an eV or more, though hardly one in its 6s shell."], "on DD-RSH-CAM": ["Our DFT code then relaxed the perfect cell and seven of the defect's structures in DD-RSH-CAM, on the same lattice but without dispersion forces. The perfect cell's atoms moved by up to 0.02 Å, which gained 0.03 eV, and the defect's structures were given the same moves beforehand. The valence-band top and the gap of 2.46 eV are DD-RSH-CAM's by our DFT code for the crystal's own cell, whose atoms were relaxed likewise, but on a k-mesh and with its symmetry kept. That widened the gap by 0.01 eV. DD-RSH-CAM's share of exact exchange falls from 100% at short range to 12% at long range, which is the inverse of the crystal's electronic permittivity, and is half way between at 0.4 Å.", "At each structure's end our DFT code searched for a lower electronic state, with the net spin free. The atoms were held in that search, so it can miss a state that is lower only once they have moved. For the states that count it found none more than 0.03 eV lower.", "With r²SCAN+rVV10, VASP also relaxed the states that are stable or nearly so in a larger supercell, of 96 atoms whose images lie 14.4 Å apart, and corrected them likewise. That changed their energies by +0.49 eV at +3, +0.19 eV at +2, +0.13 eV at +1, +0.04 eV at 0 and +0.09 eV at −1. DD-RSH-CAM wasn't run in that cell, and its energies at those charges are given the same changes. Any other charge takes the change of the nearest one that was repeated.", "As the Fermi level rises through the gap, the defect's charge goes from +3 to +1, then 0, then −1. (+3/+1) lies 0.00 eV above the valence-band top and 2.46 eV below the conduction-band bottom. It takes more than one electron at once, but there the charge +2 lies 0.06 eV higher, so near that a negative U isn't shown. (+1/0) lies 0.89 eV above the valence-band top and 1.57 eV below the conduction-band bottom. (0/−1) lies 1.57 eV above the valence-band top and 0.89 eV below the conduction-band bottom.", "That puts (+1/0) 1.56 eV and (0/−1) 0.80 eV below HSE06's conduction-band bottom.", "At a charge of −1, it has 2 Ge at 2.65 Å, where Se had 2 Ge at 2.36 Å, and lies 0.4 Å off the site. At a charge of 0, with one unpaired electron and 51% of the atoms' spin on one Bi, it has 2 Ge at 2.70 Å, where Se had 2 Ge at 2.36 Å, and lies 0.5 Å off the site. At a charge of +1, it has 2 Ge at 2.77 Å, 1 As at 2.88 Å and 1 Se at 3.30 Å, where Se had 2 Ge at 2.36 Å, and lies 0.7 Å off the site, and one As atom has moved 0.7 Å off its site. At a charge of +3, it has 3 Se at 2.80 to 3.21 Å and 1 Ge at 2.89 Å, where Se had 2 Ge at 2.36 Å (of which 1 Ge is now 4.44 Å away), and lies 1.3 Å off the site, and one Ge atom has moved 0.9 Å away from the defect's site.", "At a charge of +5 it can rearrange, but the best such structure that was found misses being stable by 0.72 eV where it comes nearest: it has 3 Se at 2.78 to 3.00 Å, 1 Ge at 3.08 Å and 1 As at 3.23 Å, where Se had 2 Ge at 2.36 Å (of which 1 Ge is now 4.62 Å away), and lies 1.5 Å off the site, and one Ge atom has moved 1.0 Å away from the defect's site.", "The defect's own relaxation in DD-RSH-CAM gained 0.04 eV at +5, 0.03 eV at +4, 0.03 eV at +3, 0.04 eV at +2, 0.03 eV at +1, 0.03 eV at 0 and 0.02 eV at −1.", "At a charge of −1 the defect can capture a hole from the valence-band top, which frees 1.57 eV. The atoms then move, by 3.5 amu^½ Å in mass-weighted distance, and give 0.15 eV to phonons, so the emission peaks at 1.43 eV. Of that relaxation, 0.04 eV is the correction for the cell's size, mostly for the ions' polarisation beyond it. The motion and its forces are only those within the cell. By the forces that set off that motion, the phonons' mean energy is 23 meV, and so the Huang–Rhys factor is 6.3. That makes the band 0.14 eV wide at half its height in the cold, and 0.21 eV at 300 K. The two states' parabolas cross 3.5 eV up, which is the classical barrier to capture without light. Any error in DD-RSH-CAM's gap passes into these energies. Stiff modes rule the phonons' mean energy, so the Huang–Rhys factor is a lower bound. This hybrid's light, as it's calculated here, wasn't checked against measurement.", "At a charge of +5 at least one starting structure didn't settle, or moved atoms too far out for this cell, and is left out. Spin–orbit coupling is left out, and could move a level in the 6p shell of Bi by half an eV or more, though hardly one in its 6s shell. That near the valence-band top, and at so high a charge, (+3/+1) may not lie in the gap at all, given the error of the correction for the cell's size."]}, "run_times": ["HSE06 single point, with a search for lower states, in our DFT code, 2 runs (48 atoms): 125 to 200 s each on 8 vCPUs (AMD EPYC).", "HSE06 relaxation, with a search for lower states, in our DFT code, 8 runs (48 atoms): 120 to 695 s each on 8 vCPUs (AMD EPYC, Intel Xeon).", "HSE06 band edges of the host in our DFT code (24 atoms): 22 s on 16 vCPUs (AMD EPYC).", "HSE06 relaxation of the host's own cell in our DFT code (24 atoms): 262 s on 8 vCPUs (Intel Xeon).", "HSE06 band edges of the host in our DFT code (24 atoms): 145 s on 8 vCPUs (Intel Xeon).", "DD-RSH-CAM single point, with a search for lower states, in our DFT code, 2 runs (48 atoms): 179 to 351 s each on 8 vCPUs (AMD EPYC, Intel Xeon).", "DD-RSH-CAM relaxation, with a search for lower states, in our DFT code, 8 runs (48 atoms): 178 to 1,458 s each on 8 vCPUs (AMD EPYC, Intel Xeon).", "DD-RSH-CAM band edges of the host in our DFT code (24 atoms): 45 s on 16 vCPUs (AMD EPYC).", "DD-RSH-CAM relaxation of the host's own cell in our DFT code (24 atoms): 362 s on 8 vCPUs (Intel Xeon).", "DD-RSH-CAM band edges of the host in our DFT code (24 atoms): 157 s on 8 vCPUs (Intel Xeon).", "HSE06 single point of a reference in our DFT code, 2 runs (2 to 3 atoms): 16 to 17 s each on 8 vCPUs (AMD EPYC).", "r²SCAN+rVV10 single point, with a search for lower states, in our DFT code, 4 runs (48 atoms): 36 to 138 s each on 8 vCPUs (AMD EPYC, Intel Xeon).", "r²SCAN+rVV10 single point of a reference in our DFT code, 2 runs (2 to 3 atoms): 3 to 14 s each on 8 vCPUs (AMD EPYC, Intel Xeon).", "G₀W₀ of the host in our DFT code (24 atoms): 38 s on 16 vCPUs (AMD EPYC).", "G₀W₀ of a doped supercell in our DFT code, 2 runs (48 atoms): 90 to 102 s each on 16 vCPUs (AMD EPYC, Intel Xeon)."]}